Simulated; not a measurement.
{"formula": "LiAcNpO5", "space_group": "C2/c", "property": "refractive index and optical absorption", "method": {"name": "r²SCAN by independent particles, moved to HSE06's gap, without excitons, local fields, phonons or spin–orbit coupling", "program": "dft", "known_error": "We have no test on magnets, and in our tests on 54 other crystals with direct gaps over 1.2 eV, it missed the refractive index measured below the gap by 3% on average."}, "notes": ["In a magnet one shift for all transitions is crude, and those within an ion's own shell, which colour many such crystals, are missing. With Np, spin–orbit coupling could lower the edge by anything from almost nothing to about 1.2 eV, and no value from this spectrum is corrected for that. If p, d or f levels of Np form a band edge, spin–orbit coupling mixes them, which can brighten a weak or forbidden transition, though not one that parity forbids, and can shrink the spread between polarisations. r²SCAN misplaces the f levels of Np, so the transitions from or to them are unreliable.", "Spin–orbit coupling, which is left out, splits a partly filled f shell, and may change the gap and this spectrum markedly.", "The onsets share the error of HSE06's gap. We have no test on such magnets, and in our tests on four magnetic dioxides of actinides HSE06 missed the measured gap by 0.3 eV on average.", "The remaining notes are on the crystal's structure and ground state.", "A partly filled 5f shell has several states in r²SCAN, and a calculation can end in one that is up to 0.1 eV per atom above the lowest, with another gap and another ranking of the magnetic orders.", "The ground state's moments on neptunium are the spins alone, without the orbital moments that spin–orbit coupling brings. The real moments on neptunium, and their order, may be quite different, or they may vanish.", "r²SCAN puts the filled 5f levels of neptunium too high and the empty ones too low, so the real gap may be much wider than r²SCAN's, as it was by 1.5 to 2 eV in our tests of three dioxides.", "With spin–orbit coupling a gap in r²SCAN is usually too narrow, so it needn't be nearer the real one than the gap without.", "r²SCAN can choose the wrong magnetic order, or give one to a crystal that really has none."], "caution": "Some of these results are doubtful; see the notes after them.", "structure": {"cell": {"a": 6.866, "b": 9.67, "c": 7.848, "beta": 111.66}, "sites": [["Li", "4e", 0, 0.3123, 0.25], ["Ac", "4e", 0, 0.6638, 0.25], ["Np", "4a", 0, 0, 0], ["O", "4e", 0, 0.9182, 0.25], ["O", "8f", 0.0999, 0.1952, 0.0939], ["O", "8f", 0.196, 0.4512, 0.4221]], "relaxed_in": "r²SCAN", "starting_structure": "a calculated one from the Alexandria database"}, "values": {"refractive_index_at_long_wavelengths": 1.98, "electronic_permittivity": 3.91, "refractive_index_at_589_nm": 2.02, "refractive_index_at_589_nm_by_polarisation": {"at 10° from c": 1.95, "along b": 2.03, "nearly perpendicular to the bc plane": 2.08}, "birefringence_at_long_wavelengths": 0.132, "birefringence_at_589_nm": 0.135, "abbe_number": 32, "onset_of_direct_absorption_at_1_per_μm_eV": 4.31, "onset_above_band_gap_eV": 0.45, "onset_of_direct_absorption_at_10_per_μm_eV": 5.02, "direct_absorption_at_589_nm_per_μm": 0, "efficiency_of_an_ideal_solar_cell_0.5_μm_thick_by_direct_absorption_percent": 0.0}, "ground_state": {"method": "r²SCAN", "program": "dft", "energy_above_hull_meV_per_atom": 0, "magnetic_order": "antiferromagnetic"}, "notes_on_the_results": {"notes": ["Every transition is moved up by 1.90 eV, which makes the least direct gap 3.90 eV, as in HSE06. The band gap in HSE06 is 3.86 eV, and without phonons nothing is absorbed between the two.", "The transition across r²SCAN's least direct gap, at Γ, is forbidden or nearly so: its Kane energy 2|p|²/m is under 0.01 eV. No transition at that point up to 3.0 eV higher has a mean Kane energy of 1 eV.", "Direct absorption that is under 1 per μm, but can still matter in a thick piece, begins at the least direct gap of 3.90 eV.", "Some polarisation reaches 1 per μm at 4.01 eV, but from 4.46 to 4.71 eV none does, and only at 4.84 eV do they all. The first polarisation lies along c and the last at 34° from a, 78° apart. In between, the strongest absorption falls back to 0.45 per μm, at 4.62 eV.", "Up to 11 eV, the mean ε₂, smoothed by 0.1 eV, has peaks of 3.4 at 5.8 eV and 4.5 at 8.9 eV.", "A weaker band lies below the main absorption, and the onset at 1 per μm may be either's."]}, "run_times": {"this_property": ["HSE06 single point with band energies, 2 runs (16 atoms, 30 k-points, spin-polarised): 6.9 min (bands at 7 k-points) and 7.2 min (bands at 5 k-points) on 32 vCPUs (Intel Xeon).", "PBEsol+U single point, 2 runs (16 atoms, 12 k-points, spin-polarised): 23 to 28 s each on 4 vCPUs (Intel Xeon).", "PBEsol+U search for the lowest filling of the orbitals (16 atoms, 12 k-points, spin-polarised, light settings): 54 s on 4 vCPUs (Intel Xeon).", "r²SCAN single point with independent-particle optics, 2 runs (16 atoms, 160 k-points, spin-polarised): 2.2 min (1 k-point for the optics, 72 empty bands) and 21 min (99 empty bands, k·p interpolation between the k-points) on 16 vCPUs (Intel Xeon).", "Together these used 14 vCPU-hours."]}}